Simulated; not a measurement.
{"formula": "CuInO(PO4)", "space_group": "Pnma", "property": "magnetic ordering temperature, exchange couplings and magnons", "method": {"name": "r²SCAN fit to collinear orders' energies, with a classical Monte Carlo", "program": "The DFT code and UppASD 6.0.2", "known_error": "Our tests had too few crystals with such spins to give its error."}, "notes": ["The couplings are from the energies of collinear orders, with the relaxed crystal held. 13 runs were made, in cells of up to 64 atoms. The k-meshes have 16 to 36 points.", "This fit gave KCuF₃ five times its measured temperature, so with spins on Cu its temperatures may be far too high.", "The Curie–Weiss temperature is much rougher than an ordering temperature, and can have the wrong sign where couplings compete.", "A coupling's neighbours are the number of such pairs that an atom of its first site has, on average.", "With the same couplings, quantum spins S would have mean-field and Curie–Weiss temperatures (S + 1)/S times as large as these classical ones.", "The remaining notes are on the crystal's structure and ground state.", "r²SCAN can choose the wrong magnetic order, or give one to a crystal that really has none."], "caution": "Some of these results are doubtful; see the notes after them.", "structure": {"cell": {"a": 7.84, "b": 6.645, "c": 7.277}, "sites": [["Cu", "4a", 0, 0, 0], ["In", "4c", 0.1774, 0.25, 0.2874], ["P", "4c", 0.3951, 0.25, 0.8583], ["O", "4c", 0.0681, 0.25, 0.5489], ["O", "4c", 0.2457, 0.25, 0.9925], ["O", "4c", 0.4319, 0.25, 0.3762], ["O", "8d", 0.1215, 0.563, 0.2308]], "relaxed_in": "r²SCAN", "starting_structure": "a measured one from the Crystallography Open Database"}, "values": {"neel_temperature_K": null, "mean_field_temperature_K": 36, "curie_weiss_temperature_K": -37, "model_keeps_the_order": true, "magnon_bandwidth_meV": 20, "fastest_magnon_speed_km_per_s": 9.3, "mean_spins_with_what_they_induce_μB": {"Cu": 1.0}, "chief_couplings": [{"pair": "Cu–Cu", "distance_Å": 3.32, "neighbours": 2, "spins": "opposed", "J_meV": -4.5}, {"pair": "Cu–Cu", "distance_Å": 5.35, "neighbours": 4, "spins": "half opposed", "J_meV": 0.01}, {"pair": "Cu–Cu", "distance_Å": 6.3, "neighbours": 4, "spins": "half opposed", "J_meV": -0.12}, {"pair": "Cu–Cu", "distance_Å": 6.3, "neighbours": 4, "spins": "half opposed", "J_meV": 0.08}, {"pair": "Cu–Cu", "distance_Å": 7.28, "neighbours": 2, "spins": "opposed", "J_meV": -0.21}]}, "ground_state": {"method": "r²SCAN", "program": "dft", "energy_above_hull_meV_per_atom": 15, "magnetic_order": "antiferromagnetic"}, "notes_on_the_results": {"notes": ["They are fitted to E = −Σ J e·e over pairs of unit vectors, so a positive J favours parallel spins. There are 6 couplings, out to 7.3 Å, which take in those of longer bonds. Of the couplings, 1 is too small to tell from none, and taken as none. The fit misses the energies by 0.02 meV per spin, where those energies span 9.5 meV per spin.", "All of one atom's couplings add up to: Cu +9.43 meV. In such a sum each counts as positive where it favours this order. In the model, parallel spins lie 9.5 meV per spin above this order, with the structure held.", "In the model this order is stable against every small turn, so no spiral, canting or other order lies lower.", "In a classical Monte Carlo (UppASD) it orders at 6.6 K, against 36 K in mean field. Its couplings of over a twentieth of the strongest join the spins only into chains. The Monte Carlo's figure then rests on what little holds the order together, and on the shape of the sample that was simulated, so it isn't given as a value. Whether and where the real crystal orders would also depend on quantum fluctuations and on the anisotropy, which is left out.", "The magnons are from linear spin-wave theory without anisotropy. The long waves' speed in the slowest direction couldn't be settled.", "The remaining notes are on the crystal's structure and ground state.", "Without a U, the gap in r²SCAN of a compound with moments on an open d shell can be several times too narrow."]}, "run_times": {"this_property": ["r²SCAN single point, 13 runs (spin-polarised): from 11 s (32 atoms, 36 k-points) to 31 s (64 atoms, 3×3×3 k-mesh) on 16 vCPUs (AMD EPYC), summing to 4.8 min.", "UppASD, classical Heisenberg Monte Carlo temperature scan with the model's ground state and spin waves (8 spins and 64 couplings per cell, supercells of some thousands of spins): 30 s on 16 vCPUs (AMD EPYC).", "Together these used 84 vCPU-minutes."]}}